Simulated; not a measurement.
{"formula": "Tl3LaTe2O9", "space_group": "P6_3/mmc", "property": "electric field gradients and quadrupole couplings", "method": {"name": "r²SCAN", "program": "dft", "known_error": "In our tests on 74 crystals, 83 quadrupole couplings of various elements lay typically 10% from the measured ones, and within 25% four times in five, though small ones can be far off."}, "notes": ["The gradients are for atoms at rest. Vzz is the tensor's principal value of largest size. A coupling is the size of eQVzz/h, for the isotope's tabulated quadrupole moment Q (Stone, IAEA, INDC(NDS)-0833, 2021). A site's number counts its element's sites in the structure's order.", "Spin–orbit coupling is left out, which can move the gradients at and beside Tl and Te. In our tests it moved some heavy elements' by next to nothing, and Bi's in Bi₂Se₃ by over half.", "We haven't compared a gradient at Tl1 and Tl2 with measurement, so the known error doesn't cover it.", "The remaining notes are on the crystal's structure and ground state.", "The gap in r²SCAN is typically 20 to 30% too narrow, by our tests."], "structure": {"cell": {"a": 6.19, "c": 14.94}, "sites": [["Tl", "2b", 0, 0, 0.25], ["Tl", "4f", "1/3", "2/3", 0.1112], ["La", "2a", 0, 0, 0], ["Te", "4f", "1/3", "2/3", 0.6544], ["O", "6h", 0.5316, 0.0632, 0.25], ["O", "12k", 0.1821, 0.3642, 0.5918]], "relaxed_in": "r²SCAN", "starting_structure": "a guess, made by putting other elements into another crystal's structure, and relaxing or resizing it with learned potentials"}, "values": {"sites": {"Tl1": {"Vzz_1e21_V_per_m2": 0.146, "asymmetry": 0.0}, "Tl2": {"Vzz_1e21_V_per_m2": 4.2, "asymmetry": 0.0}, "La": {"Vzz_1e21_V_per_m2": 2.66, "asymmetry": 0.0, "Vzz_axis": "along c", "isotope": "139La", "quadrupole_coupling_size_MHz": 13.2, "highest_NQR_line_MHz": 2.83}, "Te": {"Vzz_1e21_V_per_m2": 2.78, "asymmetry": 0.0}, "O1": {"Vzz_1e21_V_per_m2": -11.8, "asymmetry": 0.58, "isotope": "17O", "quadrupole_coupling_size_MHz": 7.31, "highest_NQR_line_MHz": 2.07}, "O2": {"Vzz_1e21_V_per_m2": 11.9, "asymmetry": 0.07, "isotope": "17O", "quadrupole_coupling_size_MHz": 7.36, "highest_NQR_line_MHz": 2.21}}}, "ground_state": {"method": "r²SCAN", "program": "dft", "energy_above_hull_meV_per_atom": 17, "magnetic_order": "none"}, "run_times": {"this_property": ["r²SCAN single point with electric field gradients (30 atoms, 108 k-points): 31 s on 4 vCPUs (Intel Xeon)."]}}